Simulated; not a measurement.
{"formula": "C15H13ClN2O3", "space_group": "P-1", "property": "relaxed structure and formation energy", "method": {"name": "r²SCAN+rVV10", "program": "dft", "known_error": "On molecular and organic crystals with hydrogen in our tests, none with a Hubbard U, it put 14 formation energies 0.1 eV per atom below their measured enthalpies, and made volumes 5% too small, on average. Its competing phases and elements may have used any of our builds. Put on one zero, their energies agreed within 0.13 meV per atom in nine of ten, but about one magnetic run in fifty ended in another state."}, "notes": ["The hull is built from a list of measured and predicted phases of these elements, in the same method. Most of those were relaxed by a learned potential and then loosely by DFT, which in a few left the potential's cell as it was.", "The formation energy leaves out zero-point energy, which matters with so much hydrogen, and in our tests those of compounds rich in N–H bonds lay 0.06 to 0.19 eV per atom below their measured enthalpies.", "The cohesive energy is relative to free atoms, and not to free molecules.", "An organic compound can lie far above the hull and still keep, since its bonds change only over high barriers.", "The groups are judged by their atoms' distances, and leave out bonds to metals.", "A label such as C1 counts that element's sites, in the structure's order.", "The formation energy is relative to graphite, H₂ molecules, O₂ molecules, N₂ molecules and Cl₂ molecules.", "Our list of phases has no other structure of this formula, so none was compared.", "In a crystal of molecules, the gap in r²SCAN+rVV10 was typically 35 to 45% narrower than by G₀W₀ in our tests."], "values": {"formation_energy_eV_per_atom": -0.169, "energy_above_hull_meV_per_atom": 282, "cohesive_energy_eV_per_atom": 5.04, "band_gap_eV": 2.64, "gap_is_direct": false, "least_direct_gap_eV": 2.68, "density_g_per_cm3": 1.55, "volume_Å3_per_atom": 9.63, "magnetic_order": "none", "covalent_groups_of_non_metals_per_formula_unit": {"C15H13ClN2O3": 1}, "dimensions_of_bonding": 0, "is_polar": false, "nearest_neighbours_Å": {"H–O": 1.01, "H–N": 1.03, "C–H": 1.08, "C–O": 1.23, "C–N": 1.29, "C–C": 1.38, "C–Cl": 1.74}, "neighbours": {"C1 and C2": "3 C at 1.40 to 1.49 Å", "C3 and C9": "1 O at 1.34 to 1.35 Å and 2 C at 1.39 to 1.42 Å", "C4, C6, C7, C8, C11, C13 and C14": "1 H at 1.08 to 1.09 Å and 2 C at 1.38 to 1.40 Å (C–C–C 119 to 122°)", "C5": "1 H at 1.09 Å, 1 N at 1.29 Å and 1 C at 1.44 Å (N–C–C 119°)", "C10": "1 O at 1.23 Å, 1 N at 1.35 Å and 1 C at 1.49 Å", "C12": "2 C at 1.39 and 1.40 Å (121° apart) and 1 Cl at 1.74 Å", "C15": "3 H at 1.09 Å and 1 O at 1.43 Å", "H1, H3, H4, H5, H6, H8, H9, H10, H11, H12 and H13": "1 C at 1.08 to 1.09 Å", "H2": "1 N at 1.03 Å, facing 1 O at 1.83 Å (N–H···O 154°)", "H7": "1 O at 1.01 Å, facing 1 N at 1.62 Å (O–H···N 149°)", "O1": "2 C at 1.35 and 1.43 Å (117° apart)", "O2": "1 H at 1.01 Å and 1 C at 1.34 Å", "O3": "1 C at 1.23 Å", "N1": "1 H at 1.03 Å, 1 C at 1.35 Å and 1 N at 1.36 Å (C–N–N 118°)", "N2": "1 C at 1.29 Å and 1 N at 1.36 Å (C–N–N 119°)", "Cl": "1 C at 1.74 Å"}, "lowest_mixture_of_other_formulas": [{"formula": "C", "share_of_atoms": 0.441}, {"formula": "NH3·H2O", "space_group": "Pbca", "share_of_atoms": 0.206, "formation_energy_eV_per_atom": -0.675}, {"formula": "H2O", "space_group": "R-3", "share_of_atoms": 0.176, "formation_energy_eV_per_atom": -1.067, "structure_is_from": "the Materials Project"}, {"formula": "NH4Cl", "space_group": "P-43m", "share_of_atoms": 0.176, "formation_energy_eV_per_atom": -0.706, "structure_is_from": "the Materials Project"}], "energy_above_that_mixture_meV_per_atom": 282}, "structure": {"cell": {"a": 5.006, "b": 10.504, "c": 12.612, "alpha": 87.04, "beta": 81.4, "gamma": 90.22}, "sites": [["C", "2i", 0.054, 0.3356, 0.4482], ["C", "2i", 0.0646, 0.3189, 0.9326], ["C", "2i", 0.067, 0.8626, 0.3938], ["C", "2i", 0.1029, 0.8356, 0.8816], ["C", "2i", 0.1231, 0.4349, 0.3659], ["C", "2i", 0.1207, 0.1307, 0.0466], ["C", "2i", 0.1414, 0.225, 0.6135], ["C", "2i", 0.1624, 0.6503, 0.9947], ["C", "2i", 0.1588, 0.7524, 0.5565], ["C", "2i", 0.1589, 0.408, 0.839], ["C", "2i", 0.1997, 0.3209, 0.5349], ["C", "2i", 0.2033, 0.2077, 0.9547], ["C", "2i", 0.216, 0.8513, 0.4784], ["C", "2i", 0.2455, 0.7262, 0.9024], ["C", "2i", 0.3134, 0.0491, 0.3237], ["H", "2i", 0.163, 0.8953, 0.8093], ["H", "2i", 0.2362, 0.5766, 0.1963], ["H", "2i", 0.231, 0.0446, 0.0612], ["H", "2i", 0.2554, 0.2143, 0.6798], ["H", "2i", 0.2718, 0.5643, 0.0108], ["H", "2i", 0.3024, 0.4942, 0.3671], ["H", "2i", 0.2403, 0.6669, 0.6831], ["H", "2i", 0.2668, 0.098, 0.3982], ["H", "2i", 0.3119, 0.1172, 0.2558], ["H", "2i", 0.364, 0.3873, 0.539], ["H", "2i", 0.3788, 0.9164, 0.4856], ["H", "2i", 0.4195, 0.6984, 0.8468], ["H", "2i", 0.5121, 0.0052, 0.3193], ["O", "2i", 0.1097, 0.956, 0.3151], ["O", "2i", 0.307, 0.7447, 0.6366], ["O", "2i", 0.3978, 0.4399, 0.8122], ["N", "2i", 0.0396, 0.5448, 0.2132], ["N", "2i", 0.0284, 0.548, 0.7081], ["Cl", "2i", 0.4769, 0.1577, 0.8657]], "relaxed_in": "r²SCAN+rVV10", "before_relaxation": {"source": "a measured one from the Crystallography Open Database", "space_group": "P-1", "cell": {"a": 5.002, "b": 10.866, "c": 13.169, "alpha": 83.95, "beta": 81.72, "gamma": 89.54}, "sites": [["C", "2i", 0.0462, 0.3347, 0.4458], ["C", "2i", 0.0671, 0.3202, 0.9319], ["C", "2i", 0.07, 0.8583, 0.396], ["C", "2i", 0.0949, 0.8366, 0.8892], ["C", "2i", 0.1114, 0.4339, 0.3633], ["C", "2i", 0.1198, 0.1315, 0.0415], ["C", "2i", 0.1288, 0.2283, 0.6097], ["C", "2i", 0.1531, 0.6508, 0.9975], ["C", "2i", 0.1562, 0.7531, 0.5573], ["C", "2i", 0.1614, 0.4101, 0.8401], ["C", "2i", 0.1851, 0.3222, 0.5309], ["C", "2i", 0.2007, 0.2096, 0.9528], ["C", "2i", 0.2109, 0.8495, 0.4792], ["C", "2i", 0.2326, 0.7284, 0.9082], ["C", "2i", 0.3106, 0.0415, 0.3206], ["H", "2i", 0.1477, 0.8885, 0.829], ["H", "2i", 0.205, 0.573, 0.2], ["H", "2i", 0.2105, 0.0577, 0.0543], ["H", "2i", 0.2226, 0.2229, 0.666], ["H", "2i", 0.248, 0.5783, 0.0106], ["H", "2i", 0.2606, 0.4847, 0.3625], ["H", "2i", 0.2626, 0.6867, 0.6759], ["H", "2i", 0.2643, 0.0815, 0.3824], ["H", "2i", 0.3173, 0.1018, 0.2615], ["H", "2i", 0.3202, 0.3793, 0.5345], ["H", "2i", 0.3426, 0.9082, 0.4829], ["H", "2i", 0.3786, 0.7075, 0.8612], ["H", "2i", 0.484, 0.0031, 0.3211], ["O", "2i", 0.1119, 0.9497, 0.316], ["O", "2i", 0.3019, 0.7495, 0.6364], ["O", "2i", 0.3975, 0.4436, 0.8175], ["N", "2i", 0.0337, 0.5455, 0.2135], ["N", "2i", 0.0359, 0.5487, 0.708], ["Cl", "2i", 0.468, 0.1631, 0.8655]]}}, "measured": ["Measured at 298 K: a = 5.002 Å, b = 10.866 Å, c = 13.169 Å, α = 83.95°, β = 81.72° and γ = 89.54° (Weng and Zhao, Acta Crystallographica E, 2009; COD 2221369). The relaxed volume is 7.0% smaller. In the measured cell, the relaxed fractional coordinates put every atom but H within 0.11 Å of its measured place, and every H within 0.29 Å. A measured place of H is often rough, above all where it was found with X-rays, which hardly see H and put it too near the atom that it is bonded to."], "notes_on_the_results": {"notes": ["DFT reaches this structure both by itself and after a learned potential has taken the relaxation's first steps. No distortion of lower symmetry was looked for, except any that an order of spins or orbitals brings, so the crystal may be unstable against one.", "Its volume ends 7% smaller than in the measured structure from which it began. The calculation leaves out thermal and zero-point expansion.", "The strongest bonds, judged by their lengths, form separate C₁₅H₁₃O₃N₂Cl groups, and the shortest contact between those is H–O at 1.83 Å. Between atoms other than H it is O–N at 2.79 Å.", "No moments survive from a start with parallel spins.", "The band gap is indirect, from Γ to the zone-boundary point k = (0.5, 0, 0.5). The least direct gap lies at Γ. Here k is in the reciprocal axes of the conventional cell."]}, "run_times": {"relaxation_and_ground_state": ["The learned potential PET-MAD, first guess at the structure, which DFT may not use (68 atoms): 54 s on 4 vCPUs (AMD EPYC).", "r²SCAN+rVV10 single point, 2 runs (68 atoms, 16 k-points, spin-polarised): 23 to 42 s each on 16 vCPUs (Intel Xeon).", "r²SCAN+rVV10 relaxation, 5 runs (68 atoms): from 17 s (16 k-points, 2 steps) to 92 s (16 k-points, 14 steps) on 16 vCPUs (Intel Xeon), summing to 3.7 min.", "r²SCAN+rVV10 single point with band energies, 2 runs (68 atoms, 16 k-points): 26 s (bands at 30 k-points) and 60 s (bands at 80 k-points) on 16 vCPUs (Intel Xeon).", "Together these used 1.7 vCPU-hours."]}}